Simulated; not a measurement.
{"formula": "AgCd2GaO4", "space_group": "I-42m", "property": "electric field gradients and quadrupole couplings", "method": {"name": "r²SCAN", "program": "dft", "known_error": "In our tests on 74 crystals, 83 quadrupole couplings of various elements lay typically 10% from the measured ones, and within 25% four times in five, though small ones can be far off."}, "notes": ["The gradients are for atoms at rest. Vzz is the tensor's principal value of largest size. A coupling is the size of eQVzz/h, for the isotope's tabulated quadrupole moment Q (Stone, IAEA, INDC(NDS)-0833, 2021).", "The remaining notes are on the crystal's structure and ground state.", "r²SCAN puts Cu's and Ag's filled d levels too high, so such a compound's gap is typically 0.8 to 1.5 eV too narrow, and can close."], "caution": "Some of these results are doubtful; see the notes after them.", "structure": {"cell": {"a": 5.182, "c": 8.828}, "sites": [["Ag", "2a", 0, 0, 0], ["Cd", "4d", 0, 0.5, 0.25], ["Ga", "2b", 0, 0, 0.5], ["O", "8i", 0.2083, 0.2083, 0.382]], "relaxed_in": "r²SCAN", "starting_structure": "a calculated one, made by putting other elements into a structure from the Materials Project or the Crystallography Open Database and relaxing it with the learned potential PET-OMat"}, "values": {"sites": {"Ag": {"Vzz_1e21_V_per_m2": 9.44, "asymmetry": 0.0}, "Cd": {"Vzz_1e21_V_per_m2": 3.93, "asymmetry": 0.0}, "Ga": {"Vzz_1e21_V_per_m2": 0.42, "asymmetry": 0.0, "Vzz_axis": "along c", "isotope": "69Ga", "quadrupole_coupling_size_MHz": 1.72, "highest_NQR_line_MHz": 0.859}, "O": {"Vzz_1e21_V_per_m2": -3.51, "asymmetry": 0.96, "isotope": "17O", "quadrupole_coupling_size_MHz": 2.17, "highest_NQR_line_MHz": 0.579}}}, "ground_state": {"method": "r²SCAN", "program": "dft", "energy_above_hull_meV_per_atom": 80, "magnetic_order": "none"}, "notes_on_the_results": {"notes": ["By Löwdin's projections, Ga's p orbital along the axis of Vzz holds 0.48 electrons, and the two across it 0.47 each on average. These counts move charge from anions to cations, so they compare only between sites with like neighbours, and to about 0.03 electron. In our tests an imbalance of under 0.2 electron followed the gradient poorly.", "At Ag, Cd and O, a coarser mesh of k-points may change the gradient by up to a quarter, or by 0.04 × 10²¹ V/m² where it is small.", "Where the asymmetry is near 1, Vzz's sign and axis say little."]}, "run_times": {"this_property": ["r²SCAN single point with electric field gradients (8 atoms, 3,456 k-points): 12 s on 16 vCPUs (AMD EPYC).", "r²SCAN single point with electric field gradients (8 atoms, 12×12×12 k-mesh): 29 s on 4 vCPUs (AMD EPYC).", "r²SCAN single point (8 atoms, 800 k-points): 19 s on 4 vCPUs (AMD EPYC).", "Together these used 6.4 vCPU-minutes."]}}